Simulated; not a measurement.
{"film": "amorphous In–Ga–Zn oxide (In:Ga:Zn = 4:1:1)", "defect": "one added H", "method": "Plane-wave PAW DFT in VASP 6.6.1, with the potentials In_d, Ga_d_GW, Zn, O and H, at 450 eV, in a periodic amorphous cell of about 72 metal atoms, made self-consistent at the one k-point (¼, ¼, ¼). Each run begins with a rough one in PBEsol, which in a charged cell gives a BRMIX warning, as it starts from neutral atoms. Every run is a single point at a structure that r²SCAN relaxed in our DFT code, in a cell that a learned potential had quenched. A defect's structure is a minimum from a search about one site. It needn't be the lowest there, nor its charge the stable one. The cell has one defect for about 100 O, and a uniform background cancels any charge. Its O are matched to the perfect film's by the least movement, which also names any vacant site, and a distance from the defect is from the nearest of that site and its H. r²SCAN and LAK are meta-GGAs, and HSE06 is a screened hybrid. A shift is a core electron's binding energy, as XPS sees it, less its element's mean in the perfect cell. An initial-state shift has no hole, and is that of the depth of r²SCAN's 1s level, for the metals too. A shift with the hole comes from the cost in total energy of taking an electron from one atom's O 1s, In 3d, Ga 2p or Zn 2p shell and out of the cell, while the valence electrons relax, without spin, and the atoms and the other core electrons are held. That cost less the 1s level's depth is set against its mean over eight O, or two atoms of that metal, drawn at random from the perfect cell, and the difference is added to the initial-state shift. A defect's cell is aligned with the perfect one on the levels of the half of the atoms that lie furthest from the defect. The atoms described are any hydroxyl's O, the nearest metal to any H on metal and, where electrons are trapped, the nearby metal or pair of metals whose spheres gain most s electrons in r²SCAN. Beside an H, those must also match the metals that hold the electrons in our DFT code. If that leaves no O or no metal, the most changed one is added, which is that within 4 Å whose 1s level the defect moves most, up or down. In, Ga and Zn count as bonded to O within 2.65, 2.35 and 2.5 Å, and to H within 2.45, 2.2 and 2.25, and H to O within 1.3.", "film's_making": "The film is modelled by 7 cubic, periodic and stoichiometric cells of 174 atoms, with no surface and no hydrogen of their own. A learned potential cooled each from a melt, at 10 K/ps from 1,900 to 700 K, at no pressure. 1 more of this film's cells was dropped for beginning to crystallise. r²SCAN relaxed the cells to zero pressure, though a cube keeps a shear stress of about 1 GPa, and aged them: it put a vacancy (neutral, and +2) or a proton at each O, or a hydride beside each metal atom, relaxed, undid that and relaxed again, and kept any form that was over 0.04 eV lower with no O–O or metal–metal bond. A wider search can still find lower ones. A sputtered or ALD film isn't made so, and its structure may differ.", "known_errors": "An initial-state shift can have the wrong sign beside a defect: in our first 450 or so defects, r²SCAN's hole added 0.4 to 1.0 eV at a hydroxyl, and took 0.3 to 1.0 eV from a metal with trapped electrons, 0.2 ± 0.1 from a hydride's metal and 0.1 ± 0.2 from an O beside a vacancy. Beside a charged defect that was alone, with no free carriers, the shifts would be roughly 0.2 eV higher for each positive charge and lower for each negative one, which can be 100% of them, and that isn't added. The few drawn atoms leave the zero of the shifts with a hole unsure by about 0.04 eV, or 8% of a shift of 0.5 eV. In five defects' cells, a cutoff of 600 eV or four k-points moved r²SCAN's shifts by at most 0.01 eV, or 2% of their mean size. Between gases, such shifts were within about 5% of those of PySCF with all electrons, though each metal had only two or three gases. No larger cell was tried, and no second code has repeated a film.", "lab_check": "Against hydroxyls' measured O 1s shifts in eight crystalline hydroxides and oxyhydroxides, r²SCAN's were 14% (0.16 eV) off on average, mostly too small, which passes our bar of 25%. LAK's and HSE06's were 12% off. In amorphous InGaZnO₄, ZnGa₂O₄ and ZnAl₂O₄, seven separations of O 1s from a metal's line, less the same in that metal's own oxide, were 92% (0.23 eV) off in r²SCAN, which misses that bar, though the sources themselves scatter by 0.1 to 0.3 eV. The shifts of metal–metal bonds in GaSe and InSe had the right sign and were 33% too small, but are too few for a test. No shift at a vacancy or a hydride was checked.", "series": "XPS shifts: added H atoms in amorphous In–Ga–Zn oxide (In:Ga:Zn = 4:1:1)", "cell": {"name": "cell 3, site 165", "atoms_with_no_defect": "In48 Ga12 Zn12 O102", "side_Å": 13.18, "film's_density_g/cm³": 6.37}, "charge": "−1", "hydrogen_is": "H on metal", "atoms_within_4_Å_of_the_defect_or_described_below,_by_their_numbers_in_this_cell,_xyz_in_Å": "H 174: 0.00 0.00 0.00; Zn 65: -0.61 1.44 0.55; In 2: -0.92 -1.70 -0.73; Ga 53: 2.04 0.92 0.04; O 156: -1.97 -0.95 1.31; O 131: 0.88 2.40 -0.36; O 165: 1.88 0.30 1.79; O 100: 2.25 -0.22 -1.34; O 168: -1.50 -0.51 -2.23; O 143: -0.02 -2.82 0.72; O 148: -2.44 1.88 0.72; In 21: -0.45 -1.81 2.57; O 107: 0.00 2.54 2.24; O 88: -0.67 0.04 3.56; In 32: -2.56 0.78 2.53; In 45: -3.12 0.88 -1.99; O 123: -1.77 2.30 -2.50; In 12: 1.99 -3.26 0.94; In 38: 1.07 1.26 3.58; In 31: 0.02 3.31 -2.15", "about_this_form": ["This form came from a search for H on metal, which usually isn't the lowest at this charge: in r²SCAN a hydroxyl beside a metal–metal bond is often lower.", "The film doesn't go back once this defect is undone, so its changes include a lasting rearrangement."], "atoms": [{"line": "O 1s of atom 88", "is": "the most changed O within 4 Å", "neighbours_(and_how_many_O_each_metal_has)": "In at 2.10 Å (5 O), In at 2.12 Å (6 O), In at 2.26 Å (6 O), In at 2.28 Å (5 O)", "from_the_defect_Å": 3.62, "in_the_perfect_film": "In at 2.06 Å (6 O), In at 2.08 Å (6 O), In at 2.11 Å (6 O)", "moved_from_there_Å": 0.16, "initial-state_shift_in_r²SCAN_eV": 0.11, "of_which_the_change_from_the_perfect_film_eV": 0.81, "shift_with_the_hole_eV": {"r²SCAN": 0.06, "LAK": 0.05, "HSE06": 0.07}}, {"line": "Zn 2p of atom 65", "is": "the nearest metal to an H on metal", "neighbours": "O at 1.89, 1.99 and 2.11 Å; H at 1.66 Å; nearest metal Ga at 2.74 Å", "from_the_defect_Å": 1.66, "in_the_perfect_film": "O at 1.92, 2.01, 2.06 and 2.08 Å; nearest metal Ga at 3.00 Å", "moved_from_there_Å": 0.55, "initial-state_shift_in_r²SCAN_eV": 0.63, "of_which_the_change_from_the_perfect_film_eV": 0.74, "shift_with_the_hole_eV": {"r²SCAN": 0.13, "LAK": 0.08, "HSE06": 0.11}}], "other_atoms_within_4_Å": {"columns": "the atom (and its neighbours), its distance from the defect in Å, its initial-state shift in r²SCAN, and the change in that from the perfect film, in eV", "rows": ["In 2 (5 O and 1 H, was 5 O) 2.07 0.27 0.27", "Ga 53 (4 O) 2.24 0.25 0.26", "O 156 (In4, was In3Zn) 2.55 -0.30 -0.20", "O 131 (In2GaZn) 2.58 0.43 0.06", "O 165 (In2Ga, was In3Ga) 2.61 -0.12 -0.10", "O 100 (In2Ga) 2.63 0.14 -0.10", "O 168 (In3) 2.73 -0.45 -0.01", "O 143 (In3) 2.92 0.10 0.22", "O 148 (InZn2) 3.17 -0.05 0.27", "In 21 (5 O, was 6 O) 3.18 0.22 0.31", "O 107 (In2Zn2) 3.39 0.02 0.05", "In 32 (5 O) 3.68 0.43 0.23", "In 45 (5 O) 3.81 0.15 0.26", "O 123 (In3) 3.83 -0.58 0.06", "In 12 (5 O) 3.93 -0.06 0.17", "In 38 (6 O) 3.94 -0.01 0.21", "In 31 (6 O) 3.95 -0.17 0.02"]}, "initial-state_shifts_in_r²SCAN_of_the_cell's_102_O": {"mean_change_from_the_perfect_film_of_the_10_within_4_Å_eV": 0.11, "greatest_eV": {"here": 1.02, "at_the_same_sites_in_the_perfect_film": 0.9}, "number_over_+0.8_eV": {"here": 3, "at_the_same_sites_in_the_perfect_film": 2}}, "rough_addition_to_the_shifts_beside_the_defect_if_it_were_alone,_with_no_background_or_free_carriers,_as_a_point_charge_in_the_film's_calculated_static_permittivity_eV": -0.18, "mean_seconds_for_one_hole_on_16_vCPUs,_with_the_last_two_starting_from_r²SCAN's_orbitals": {"the start in PBEsol": 310, "r²SCAN": 470, "LAK": 722, "HSE06": 2608}, "run_times": ["r²SCAN ground state, with core levels and field gradients, in VASP, 2 runs (174 to 175 atoms): 437 to 561 s each on 16 vCPUs (AMD EPYC).", "single points with a core hole in r²SCAN, then LAK, then HSE06, in VASP, 2 runs (175 atoms): 3,359 to 4,861 s each on 16 vCPUs (AMD EPYC, Intel Xeon).", "LAK ground state, with core levels and field gradients, in VASP (175 atoms): 1,111 s on 16 vCPUs (Intel Xeon).", "HSE06 ground state, with core levels and field gradients, in VASP (175 atoms): 2,745 s on 16 vCPUs (AMD EPYC)."]}